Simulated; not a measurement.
{"material": "amorphous Ga₀.₈Hf₀.₂O₁.₆ on monolayer WSe₂", "family": "amorphous insulators on monolayer channels", "design": {"channel": "WSe2", "host": "Ga", "guest": "Hf", "share": 0.2, "nitrogen": 0}, "what": "one cell of amorphous Ga₀.₈Hf₀.₂O₁.₆", "formula": "Ga36Hf9O72", "method": "Quenched from the melt with the learned potential PET-MAD, which also gave the vibrations, and relaxed with its cell in r²SCAN (our DFT code). The gap with vibrations is from one snapshot, so its difference from the gap at rest is noisy. A gap is at Γ. It passes over one filled level for every 20 anions, and up to as many empty ones that are spread over fewer than ten atoms. The optical permittivity is from r²SCAN in VASP.", "check_against_measurements": {"summary": "This method failed its check, against 20 barriers for holes by photoemission on MoS₂ and WS₂ of one or more layers. A change of insulator was 1.31 eV off (root mean square), where 0.5 was allowed and predicting no change gives 1.28. The values were 1.0 eV off, and the worst, one each of TiO₂ and ZnO, 2.5 eV. Three changes of channel on silica were 0.95 eV off, against 0.57. Six conduction edges by internal photoemission were from 0.4 eV too low to 1.4 eV too high. These figures are from before hydrogen was tethered to the anions in the melt. The channel's gap, which the barrier for electrons subtracts, is unchecked, as are the density, the permittivity and the bonds.", "properties": {}}, "caveats": ["By our own rule, a cell is partly crystallised if its cations' strongest Bragg peak is over half a perfect crystal's. Glassy ones have 0.15 to 0.4 of it, and some lie between.", "The hybrid's gaps of these glasses can miss those of real films by about 2 eV either way. Silica's is 9.9 eV against a measured 8.9 (Afanas'ev and Stesmans, 2000)."], "quench_ps": 14.7, "partly_crystallised": false, "density_g_cm3": 5.714, "optical_permittivity_zz": 3.428, "gap_ev": {"r2scan": 3.115, "hse06": 4.252, "dielectric_dependent_pbe0": 5.409, "dielectric_dependent_pbe0_with_vibrations": 5.258}, "cations": {"Ga": {"anions_around": 4.5, "median_bond_angstrom": 1.887}, "Hf": {"anions_around": 5.778, "median_bond_angstrom": 2.077}}, "largest_force_left_ev_angstrom": 0.041, "structure_from_learned_potential": {"lattice_angstrom": [[11.543, 0.0, 0.0], [0.0, 11.543, 0.0], [0.0, 0.0, 11.543]], "sites_fractional": [["O", 0.5975, 0.3752, 0.3625], ["Ga", 0.3523, 0.8769, 0.2364], ["O", 0.003, 0.4961, 0.6297], ["O", 0.2897, 0.1588, 0.5866], ["Ga", 0.182, 0.7996, 0.9092], ["O", 0.1953, 0.5283, 0.2222], ["Hf", 0.1787, 0.0847, 0.2198], ["Hf", 0.1712, 0.0318, 0.631], ["Ga", 0.6486, 0.1981, 0.7377], ["O", 0.9158, 0.2116, 0.4801], ["O", 0.0109, 0.5593, 0.3789], ["Ga", 0.7247, 0.4697, 0.8252], ["O", 0.6286, 0.8268, 0.543], ["Ga", 0.0453, 0.4779, 0.2432], ["O", 0.4124, 0.2159, 0.4056], ["O", 0.843, 0.3993, 0.9024], ["Ga", 0.7905, 0.2736, 0.5545], ["Ga", 0.2099, 0.8693, 0.4274], ["O", 0.2367, 0.8829, 0.5903], ["Hf", 0.5424, 0.5106, 0.0572], ["O", 0.3822, 0.8754, 0.3968], ["O", 0.944, 0.2514, 0.0149], ["O", 0.8107, 0.9406, 0.5271], ["O", 0.0073, 0.3509, 0.3284], ["O", 0.2425, 0.5463, 0.6378], ["Ga", 0.2249, 0.7116, 0.6282], ["O", 0.3174, 0.7125, 0.2195], ["O", 0.7305, 0.8539, 0.9498], ["Ga", 0.4848, 0.7794, 0.4791], ["O", 0.6297, 0.6705, 0.1011], ["O", 0.6828, 0.023, 0.7512], ["Ga", 0.7282, 0.0337, 0.2395], ["O", 0.9971, 0.0323, 0.6546], ["O", 0.0419, 0.8874, 0.4408], ["O", 0.3592, 0.0481, 0.1959], ["O", 0.1961, 0.9193, 0.2733], ["O", 0.585, 0.5485, 0.518], ["Ga", 0.453, 0.1559, 0.2641], ["Ga", 0.2342, 0.2336, 0.4498], ["O", 0.4773, 0.8554, 0.1376], ["O", 0.6702, 0.1947, 0.9135], ["Hf", 0.7209, 0.021, 0.9303], ["Ga", 0.5284, 0.53, 0.3619], ["Ga", 0.1463, 0.4203, 0.6711], ["O", 0.821, 0.42, 0.5015], ["Ga", 0.6494, 0.7247, 0.9493], ["Ga", 0.6451, 0.3021, 0.2252], ["Hf", 0.933, 0.6453, 0.7057], ["O", 0.7719, 0.5653, 0.7117], ["O", 0.2231, 0.2274, 0.2918], ["O", 0.8503, 0.8279, 0.7385], ["O", 0.8602, 0.7697, 0.3416], ["Ga", 0.9141, 0.2217, 0.3108], ["O", 0.6173, 0.1411, 0.2776], ["O", 0.5078, 0.7824, 0.8844], ["Ga", 0.2269, 0.0585, 0.9385], ["Ga", 0.4034, 0.6627, 0.8428], ["O", 0.1836, 0.7081, 0.4351], ["O", 0.4824, 0.5129, 0.2095], ["O", 0.1158, 0.0655, 0.0482], ["O", 0.4381, 0.3732, 0.6003], ["Ga", 0.7367, 0.5487, 0.5543], ["Ga", 0.335, 0.2062, 0.7267], ["O", 0.2359, 0.0914, 0.7855], ["Ga", 0.7422, 0.8343, 0.4194], ["Ga", 0.4032, 0.5401, 0.5847], ["O", 0.8455, 0.6695, 0.5417], ["O", 0.8134, 0.2352, 0.7096], ["O", 0.5025, 0.2562, 0.1403], ["O", 0.807, 0.2858, 0.2117], ["Hf", 0.9279, 0.2568, 0.8375], ["O", 0.3911, 0.7064, 0.5823], ["Hf", 0.9855, 0.7179, 0.4456], ["O", 0.375, 0.5282, 0.4204], ["Ga", 0.994, 0.4235, 0.4787], ["Ga", 0.4723, 0.3959, 0.7641], ["O", 0.539, 0.0279, 0.9766], ["O", 0.0695, 0.3175, 0.7765], ["O", 0.8433, 0.0654, 0.3399], ["O", 0.2949, 0.9131, 0.9682], ["O", 0.8991, 0.0651, 0.8847], ["Ga", 0.453, 0.8948, 0.9858], ["O", 0.4552, 0.3826, 0.9424], ["Ga", 0.7267, 0.9013, 0.6567], ["Ga", 0.5892, 0.7707, 0.2144], ["O", 0.9863, 0.6103, 0.8616], ["Ga", 0.843, 0.3727, 0.0712], ["O", 0.4818, 0.1993, 0.7847], ["Ga", 0.2693, 0.6125, 0.0983], ["O", 0.6659, 0.8938, 0.2858], ["O", 0.6403, 0.2172, 0.5667], ["O", 0.129, 0.0884, 0.465], ["O", 0.4593, 0.5536, 0.746], ["Ga", 0.2856, 0.355, 0.9389], ["O", 0.0088, 0.1273, 0.22], ["O", 0.6406, 0.5717, 0.9117], ["Ga", 0.5234, 0.2963, 0.4866], ["O", 0.1433, 0.3486, 0.5232], ["O", 0.0588, 0.7298, 0.6225], ["O", 0.6804, 0.4044, 0.0911], ["O", 0.0938, 0.9097, 0.8426], ["Hf", 0.9495, 0.0307, 0.4747], ["O", 0.6288, 0.3662, 0.7571], ["O", 0.9637, 0.4887, 0.1038], ["Ga", 0.9526, 0.1028, 0.0692], ["O", 0.5563, 0.6989, 0.3523], ["O", 0.3943, 0.6065, 0.9962], ["Ga", 0.9522, 0.9435, 0.7844], ["O", 0.195, 0.4665, 0.9972], ["O", 0.1465, 0.6909, 0.0226], ["O", 0.3172, 0.1968, 0.9744], ["Ga", 0.2694, 0.6138, 0.34], ["O", 0.799, 0.0457, 0.0935], ["Hf", 0.5042, 0.2038, 0.9747], ["Ga", 0.0575, 0.5526, 0.9846], ["O", 0.2662, 0.7281, 0.7945], ["O", 0.2962, 0.3544, 0.7769]]}, "structure_after_r2scan": {"lattice_angstrom": [[11.342, 0.062, 0.018], [0.062, 11.592, -0.115], [0.018, -0.115, 11.646]], "sites_fractional": [["O", 0.5969, 0.3757, 0.3613], ["Ga", 0.3521, 0.8753, 0.2348], ["O", 0.0068, 0.4959, 0.6328], ["O", 0.293, 0.1618, 0.5875], ["Ga", 0.1789, 0.7964, 0.9135], ["O", 0.1949, 0.5277, 0.2201], ["Hf", 0.1768, 0.0823, 0.2251], ["Hf", 0.1757, 0.0339, 0.6204], ["Ga", 0.6496, 0.1969, 0.7377], ["O", 0.9203, 0.2121, 0.4816], ["O", 0.0116, 0.5572, 0.3821], ["Ga", 0.7269, 0.4687, 0.8252], ["O", 0.6258, 0.8302, 0.5436], ["Ga", 0.0441, 0.476, 0.245], ["O", 0.4142, 0.2167, 0.4072], ["O", 0.8465, 0.4001, 0.904], ["Ga", 0.7942, 0.2753, 0.5592], ["Ga", 0.2084, 0.8665, 0.4235], ["O", 0.2368, 0.8819, 0.5861], ["Hf", 0.5426, 0.5126, 0.0554], ["O", 0.3815, 0.8736, 0.3945], ["O", 0.9436, 0.2504, 0.0174], ["O", 0.8109, 0.9401, 0.5254], ["O", 0.0096, 0.3505, 0.3296], ["O", 0.2455, 0.5468, 0.6374], ["Ga", 0.2268, 0.7116, 0.6295], ["O", 0.3191, 0.7105, 0.2192], ["O", 0.7312, 0.8554, 0.9472], ["Ga", 0.4828, 0.7802, 0.4791], ["O", 0.636, 0.6703, 0.1015], ["O", 0.6828, 0.0243, 0.7503], ["Ga", 0.7245, 0.0348, 0.2382], ["O", 0.0005, 0.0306, 0.651], ["O", 0.0386, 0.8858, 0.4379], ["O", 0.3582, 0.045, 0.1956], ["O", 0.1933, 0.9151, 0.2706], ["O", 0.5855, 0.5521, 0.5171], ["Ga", 0.4434, 0.1628, 0.2597], ["Ga", 0.2422, 0.2347, 0.4484], ["O", 0.4793, 0.853, 0.1365], ["O", 0.6701, 0.1947, 0.9138], ["Hf", 0.7212, 0.0215, 0.9291], ["Ga", 0.5317, 0.5314, 0.3611], ["Ga", 0.152, 0.4191, 0.6719], ["O", 0.8232, 0.4196, 0.5052], ["Ga", 0.6535, 0.7246, 0.952], ["Ga", 0.6404, 0.3027, 0.2217], ["Hf", 0.9345, 0.6455, 0.7083], ["O", 0.7718, 0.5649, 0.7143], ["O", 0.2297, 0.2265, 0.29], ["O", 0.8525, 0.8309, 0.7365], ["O", 0.8545, 0.7596, 0.3453], ["Ga", 0.9106, 0.225, 0.3149], ["O", 0.6114, 0.144, 0.2692], ["O", 0.509, 0.7808, 0.8876], ["Ga", 0.2171, 0.0501, 0.9329], ["Ga", 0.4044, 0.6624, 0.844], ["O", 0.1827, 0.7071, 0.4321], ["O", 0.4882, 0.5172, 0.2091], ["O", 0.116, 0.0674, 0.053], ["O", 0.4422, 0.3775, 0.5981], ["Ga", 0.7379, 0.5495, 0.558], ["Ga", 0.3317, 0.201, 0.7323], ["O", 0.2334, 0.0833, 0.781], ["Ga", 0.7371, 0.8356, 0.4182], ["Ga", 0.4085, 0.5417, 0.5838], ["O", 0.8463, 0.669, 0.5474], ["O", 0.8169, 0.2345, 0.7112], ["O", 0.4916, 0.2608, 0.1385], ["O", 0.806, 0.2902, 0.2145], ["Hf", 0.9302, 0.2555, 0.8399], ["O", 0.3928, 0.7071, 0.5834], ["Hf", 0.9847, 0.7166, 0.4481], ["O", 0.3767, 0.5297, 0.4195], ["Ga", 0.9985, 0.4239, 0.4803], ["Ga", 0.4706, 0.3964, 0.7619], ["O", 0.5369, 0.0292, 0.9769], ["O", 0.0723, 0.3146, 0.7758], ["O", 0.8363, 0.0694, 0.3427], ["O", 0.2931, 0.9102, 0.9702], ["O", 0.8991, 0.0681, 0.881], ["Ga", 0.4535, 0.8955, 0.9879], ["O", 0.4528, 0.3829, 0.9412], ["Ga", 0.7272, 0.902, 0.6549], ["Ga", 0.5914, 0.769, 0.2154], ["O", 0.9838, 0.6145, 0.8647], ["Ga", 0.8423, 0.372, 0.0726], ["O", 0.4827, 0.198, 0.7836], ["Ga", 0.2667, 0.6127, 0.0983], ["O", 0.6658, 0.8954, 0.285], ["O", 0.6431, 0.2172, 0.5664], ["O", 0.1345, 0.0849, 0.4548], ["O", 0.4625, 0.5539, 0.7463], ["Ga", 0.2816, 0.3539, 0.9362], ["O", 0.0052, 0.1276, 0.2246], ["O", 0.6432, 0.5713, 0.9142], ["Ga", 0.5271, 0.2975, 0.4859], ["O", 0.1474, 0.3475, 0.5236], ["O", 0.0599, 0.7304, 0.6241], ["O", 0.6771, 0.3988, 0.0874], ["O", 0.0903, 0.913, 0.8585], ["Hf", 0.9476, 0.0312, 0.4719], ["O", 0.63, 0.3646, 0.7582], ["O", 0.9602, 0.4896, 0.1074], ["Ga", 0.952, 0.1048, 0.0736], ["O", 0.561, 0.7006, 0.3532], ["O", 0.3929, 0.6074, 0.9957], ["Ga", 0.9556, 0.9462, 0.7816], ["O", 0.1903, 0.4669, 0.9945], ["O", 0.142, 0.6914, 0.0259], ["O", 0.3122, 0.1948, 0.9634], ["Ga", 0.271, 0.6124, 0.3369], ["O", 0.7978, 0.0465, 0.0931], ["Hf", 0.5011, 0.2051, 0.9737], ["Ga", 0.0508, 0.5541, 0.9871], ["O", 0.2643, 0.7278, 0.7962], ["O", 0.2966, 0.3543, 0.7744]]}, "run_times": ["r²SCAN and HSE06 on the channel in our DFT code, 2 runs (3 to 12 atoms): 24 to 45 s each on 16 vCPUs (AMD EPYC, Intel Xeon).", "melt, quench and vibrations of the glass with PET-MAD, 6 runs (117 atoms): 2,492 to 3,789 s each on 4 vCPUs (AMD EPYC).", "r²SCAN relaxation of the glass in our DFT code, 6 runs (117 atoms): 137 to 521 s each on 16 vCPUs (AMD EPYC, Intel Xeon).", "levels of the glass in our DFT code, once with HSE06 and twice with dielectric-dependent PBE0, 6 runs (117 atoms): 489 to 868 s each on 16 vCPUs (AMD EPYC).", "melt and quench of the film with PET-MAD, 16 runs (155 atoms): 986 to 3,348 s each on 4 vCPUs (AMD EPYC, Intel Xeon).", "relaxation of the sheet on the film with PET-MAD and D3, 16 runs (191 atoms): 462 to 905 s each on 4 vCPUs (AMD EPYC, Intel Xeon).", "r²SCAN+rVV10 relaxation of the stack in our DFT code, 16 runs (191 atoms): 114 to 314 s each on 16 vCPUs (AMD EPYC, Intel Xeon)."]}